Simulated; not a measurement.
{"property": "how strain changes a point defect's energies", "host": "B2 NiAl", "formula": "NiAl", "defect": "P on a site of Al", "symbol": "P_Al", "method": "Plane-wave PAW DFT, in a supercell of 128 sites with 6×6×6 k-points, Methfessel–Paxton smearing of 0.2 eV and the defect's own symmetry, at 0 K and without vibrations, dispersion or spin–orbit coupling. It started on that site and was rattled and relaxed, and no other site was searched. PBEsol relaxed the atoms to 0.005 eV/Å without strain, and to 0.01 at each strain of the series. r²SCAN and RPBE each moved the atoms again, without strain. Each method has its own lattice and elastic constants, and its cutoff's middle is 390 eV in PBEsol, 570 eV in r²SCAN and 390 eV in RPBE. Each relaxed cell was searched for lower electronic states of that symmetry. A strained one starts from the unstrained structure and magnetic order, so another form may come lower under strain. Dipoles come from the stress less the perfect supercell's, averaged over the defect's own symmetry.", "known_error": "On about 4×4×4 k-points the main method (PBEsol, or RPBE in Fe, Co and Ni) missed 63 measured volumes of solutes and vacancies in elemental metals by just over 25% of their mean size on average, with every clear sign right, which narrowly fails a mark that was set beforehand. It was worst in iron and for both vacancies that were checked, whose contractions came out about twice the measured ones. No compound was checked. The series' departures from straight lines depend on the k-mesh, and are unsure.", "definitions": "Strain and stress are positive in tension. The conventional cell's a lies along x and its b in the plane of x and y, and tensors are listed as xx, yy, zz, yz, xz and xy. The elastic dipole is minus the formation energy's slope in the strain, with the atoms' chemical potentials fixed. The relaxation volume is that energy's slope in the pressure, where 1 Å³ is 6.24 meV/GPa. It's the crystal's change of volume at a fixed number of sites. An atom's listed neighbours are only its nearest, and may leave out bonds that are over about a tenth longer. Under biaxial strain the crystal is a film on the named plane with a free face, and under uniaxial stress a bar along the named direction with free sides, both by linear elasticity.", "notes": [], "host_crystal": {"space_group": "Pm-3m", "a_b_c_Å": {"PBEsol": [2.862, 2.862, 2.862], "r²SCAN": [2.864, 2.864, 2.864], "RPBE": [2.916, 2.916, 2.916]}, "volume_per_atom_Å3": {"PBEsol": 11.72, "r²SCAN": 11.74, "RPBE": 12.4}, "bulk_modulus_GPa": {"PBEsol": 173, "r²SCAN": 176, "RPBE": 149}, "elastic_constants_in_PBEsol_GPa": {"C11": 225, "C12": 147, "C44": 128}}, "structure_in_PBEsol": {"point_group_within_0.04_Å": "m-3m", "in_words": "One P has 8 Ni at 2.35 Å, and lies on a site of Al, which in the perfect crystal has 8 neighbours at a mean 2.48 Å.", "nearest_atoms_Å": ["P 0.00 0.00 0.00", "Ni -1.36 -1.36 -1.36", "Ni -1.36 -1.36 1.36", "Ni 1.36 -1.36 -1.36", "Ni 1.36 -1.36 1.36", "Ni -1.36 1.36 -1.36", "Ni 1.36 1.36 -1.36", "Ni -1.36 1.36 1.36", "Ni 1.36 1.36 1.36"]}, "Bader_charges_and_volumes_in_PBEsol": "P -0.43 e and 13.1 Å³; the perfect host's Al +1.74 e and 6.2 Å³; the perfect host's Ni -1.74 e and 17.2 Å³", "elastic_dipole_eV": {"PBEsol": [-2.1, -2.1, -2.1, 0.0, 0.0, 0.0], "r²SCAN": [-2.1, -2.1, -2.1, 0.0, 0.0, 0.0], "RPBE": [-1.8, -1.8, -1.8, 0.0, 0.0, 0.0]}, "relaxation_volume_Å3": {"PBEsol": -2.0, "r²SCAN": -1.9, "RPBE": -2.0}, "slopes_of_the_formation_energy": {"meV_per_%_of_biaxial_strain": {"(0 0 1)": {"PBEsol": 15, "r²SCAN": 15, "RPBE": 13}}, "meV_per_%_of_strain_under_uniaxial_stress": {"[1 0 0]": {"PBEsol": 4, "r²SCAN": 5, "RPBE": 4}}}, "agreement_of_the_methods": "Each of the defect's volumes and slopes has 3 methods. Of the 2 that aren't close to zero, they agree on every sign, and their range is a median 10% of the largest size.", "series_in_PBEsol": {"hydrostatic_pressure": {"volume_change_%": [-1.5, 0.0, 1.5], "pressure_GPa": [2.68, 0.0, -2.5], "defect": {"change_in_formation_energy_meV": [-33, 0, 31], "mean_distance_from_P_to_its_8_nearest_Ni_Å": [2.344, 2.351, 2.357]}}, "biaxial_strain_on_(0 0 1)": {"strain_%": [-2.0, -1.0, 0.0, 1.0, 2.0], "stress_GPa": [-3.42, -1.75, 0.0, 1.86, 3.87], "volume_change_per_unit_strain": 0.69, "defect": {"change_in_formation_energy_meV": [-39, -20, 0, 7, 14], "mean_distance_from_P_to_its_8_nearest_Ni_Å": [2.344, 2.347, 2.351, 2.354, 2.356]}}, "uniaxial_stress_along_[1 0 0]": {"strain_%": [-1.0, 0.0, 1.0], "stress_GPa": [-1.16, 0.0, 1.02], "volume_change_per_unit_strain": 0.21, "defect": {"change_in_formation_energy_meV": [-8, 0, 2], "mean_distance_from_P_to_its_8_nearest_Ni_Å": [2.35, 2.351, 2.351]}}}, "run_times": ["PBEsol relaxation, in the DFT code (128 atoms): 57 s on 32 vCPUs (Intel Xeon).", "PBEsol relaxation and search for lower states of the perfect supercell, in the DFT code (128 atoms): 56 s on 32 vCPUs (AMD EPYC).", "PBEsol relaxation and search for lower states, in the DFT code (128 atoms): 155 s on 32 vCPUs (Intel Xeon).", "PBEsol relaxations and searches for lower states under strain of the perfect supercell, in the DFT code, 3 runs (128 atoms): 116 to 393 s each on 32 vCPUs (AMD EPYC).", "PBEsol relaxations and searches for lower states under strain, in the DFT code, 3 runs (128 atoms): 359 to 1,358 s each on 32 vCPUs (AMD EPYC, Intel Xeon).", "r²SCAN relaxation and search for lower states of the perfect supercell, in the DFT code (128 atoms): 123 s on 32 vCPUs (AMD EPYC).", "r²SCAN relaxation and search for lower states, in the DFT code (128 atoms): 648 s on 32 vCPUs (Intel Xeon).", "RPBE relaxation and search for lower states of the perfect supercell, in the DFT code (128 atoms): 76 s on 32 vCPUs (AMD EPYC).", "RPBE relaxation and search for lower states, in the DFT code (128 atoms): 152 s on 32 vCPUs (Intel Xeon)."]}